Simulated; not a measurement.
{"series": "Ions by the loss of F from ZrF2X, in the gas", "what_changes": "the ligand X", "about": "These values are gathered from the members' own records, and the series may have further members that aren't given here. A pair of members is compared in the methods that have both. The methods disagree on it if two put it in opposite orders, each by more than any stated margin, and it's otherwise too close to tell if one is within that margin. Signs are counted likewise. A percentage is null where the mean size is within the margin. Agreement between methods doesn't show that they're right.", "quantities": [{"quantity": "the threshold at 0 K of dissociative attachment, with the electron on what is lost, in eV", "methods_and_checks": ["A threshold is the least energy that an electron has to bring for the parts at rest, with no barrier or resonance calculated, and a negative one means that the step gives out energy. Single points in PySCF, in a triple-zeta basis with diffuse functions (quadruple zeta for CCSD(T)), on ωB97X-D3(BJ) structures, with a shared spin–orbit shift and, unless the value is vertical, zero-point energy. A member may never have been made. Each ion has the lowest form that any start reached. Other isomers weren't searched for, and may lie lower. Thresholds of attachment aren't checked against measurements."], "members": [{"member": "e⁻ + ZrCpF2 → ZrCpF + F⁻ (X = Cp)", "ωB97M-V": 3.42, "PBE0-D3(BJ)": 3.3, "r²SCAN-D4": 3.37, "B2GP-PLYP-D3(BJ)": 3.33, "CCSD(T)": 3.39}, {"member": "e⁻ + ZrHF2 → ZrHF + F⁻ (X = H)", "ωB97M-V": 3.6, "PBE0-D3(BJ)": 3.54, "r²SCAN-D4": 3.6, "B2GP-PLYP-D3(BJ)": 3.62, "CCSD(T)": 3.67}, {"member": "e⁻ + ZrMeF2 → ZrMeF + F⁻ (X = Me)", "note": "The singlet of ZrMeF lies too close to its triplet to be sure of its spin.", "ωB97M-V": 3.64, "PBE0-D3(BJ)": 3.57, "r²SCAN-D4": 3.63, "B2GP-PLYP-D3(BJ)": 3.63, "CCSD(T)": 3.69}, {"member": "e⁻ + ZrF3 → ZrF2 + F⁻ (X = F)", "note": "The singlet of ZrF2 lies too close to its triplet to be sure of its spin.", "ωB97M-V": 3.6, "PBE0-D3(BJ)": 3.55, "r²SCAN-D4": 3.62, "B2GP-PLYP-D3(BJ)": 3.58, "CCSD(T)": 3.63}, {"member": "e⁻ + ZrF2Cl → ZrFCl + F⁻ (X = Cl)", "ωB97M-V": 3.57, "PBE0-D3(BJ)": 3.52, "r²SCAN-D4": 3.6, "B2GP-PLYP-D3(BJ)": 3.54, "CCSD(T)": 3.61}, {"member": "e⁻ + ZrF2(NH2) → ZrF(NH2) + F⁻ (X = NH2, amido)", "note": "The singlet of ZrF(NH2) lies too close to its triplet to be sure of its spin.", "ωB97M-V": 3.71, "PBE0-D3(BJ)": 3.65, "r²SCAN-D4": 3.72, "B2GP-PLYP-D3(BJ)": 3.68, "CCSD(T)": 3.73}, {"member": "e⁻ + ZrF2(NMe2) → ZrF(NMe2) + F⁻ (X = NMe2, dimethylamido)", "note": "The methods disagree on the spin of ZrF(NMe2): the singlet is lower in ωB97M-V, by up to 0.04 eV. The relaxed ZrF(NMe2) is taken as the triplet in every method.", "ωB97M-V": 3.73, "PBE0-D3(BJ)": 3.64, "r²SCAN-D4": 3.7, "B2GP-PLYP-D3(BJ)": 3.69, "CCSD(T)": 3.74}, {"member": "e⁻ + ZrF2(OH) → ZrF(OH) + F⁻ (X = OH, hydroxo)", "note": "The singlet of ZrF(OH) lies too close to its triplet to be sure of its spin.", "ωB97M-V": 3.64, "PBE0-D3(BJ)": 3.57, "r²SCAN-D4": 3.64, "B2GP-PLYP-D3(BJ)": 3.6, "CCSD(T)": 3.65}], "agreement": {"margin": 0.05, "all methods": {"on_each_member's_sign": {"agree": 8, "disagree": 0}, "on_each_pair's_order": {"agree": 15, "disagree": 0, "too_close_to_tell": 13}}, "PBE0-D3(BJ) against ωB97M-V": {"on_each_member's_sign": {"agree": 8, "disagree": 0}, "on_each_pair's_order": {"agree": 17, "disagree": 0, "too_close_to_tell": 11}, "mean_difference": -0.0713, "mean_absolute_difference_as_percent_of_the_mean_size": 2.0, "mean_absolute_difference_in_changes_between_members_as_percent_of_their_mean_size": 24.1}, "r²SCAN-D4 against ωB97M-V": {"on_each_member's_sign": {"agree": 8, "disagree": 0}, "on_each_pair's_order": {"agree": 17, "disagree": 0, "too_close_to_tell": 11}, "mean_difference": -0.00375, "mean_absolute_difference_as_percent_of_the_mean_size": 0.5, "mean_absolute_difference_in_changes_between_members_as_percent_of_their_mean_size": 28.7}, "B2GP-PLYP-D3(BJ) against ωB97M-V": {"on_each_member's_sign": {"agree": 8, "disagree": 0}, "on_each_pair's_order": {"agree": 18, "disagree": 0, "too_close_to_tell": 10}, "mean_difference": -0.03, "mean_absolute_difference_as_percent_of_the_mean_size": 1.0, "mean_absolute_difference_in_changes_between_members_as_percent_of_their_mean_size": 32.3}, "CCSD(T) against ωB97M-V": {"on_each_member's_sign": {"agree": 8, "disagree": 0}, "on_each_pair's_order": {"agree": 16, "disagree": 0, "too_close_to_tell": 12}, "mean_difference": 0.025, "mean_absolute_difference_as_percent_of_the_mean_size": 0.9, "mean_absolute_difference_in_changes_between_members_as_percent_of_their_mean_size": 33.0}}}, {"quantity": "the threshold at 0 K of dissociative ionisation, in eV", "methods_and_checks": ["A threshold is the least energy that an electron has to bring for the parts at rest, with no barrier or resonance calculated, and a negative one means that the step gives out energy. Single points in PySCF, in a triple-zeta basis with diffuse functions (quadruple zeta for CCSD(T)), on ωB97X-D3(BJ) structures, with a shared spin–orbit shift and, unless the value is vertical, zero-point energy. A member may never have been made. Each ion has the lowest form that any start reached. Other isomers weren't searched for, and may lie lower. The check that follows covers only the members that are marked as within it. On 16 measured thresholds of dissociative ionisation (of halomethanes, three hydrides and three carbonyls), ωB97M-V is off by a mean of 0.25 eV (2.1%), which passes the limit of 3% that was set beforehand, as do its trends."], "members": [{"member": "e⁻ + ZrCpF2 → ZrCpF⁺ + F + 2 e⁻ (X = Cp)", "ωB97M-V": 12.69, "PBE0-D3(BJ)": 12.59, "r²SCAN-D4": 12.85, "B2GP-PLYP-D3(BJ)": 12.77, "CCSD(T)": 12.88}, {"member": "e⁻ + ZrHF2 → ZrHF⁺ + F + 2 e⁻ (X = H)", "ωB97M-V": 13.88, "PBE0-D3(BJ)": 13.84, "r²SCAN-D4": 14.02, "B2GP-PLYP-D3(BJ)": 13.99, "CCSD(T)": 14.06}, {"member": "e⁻ + ZrMeF2 → ZrMeF⁺ + F + 2 e⁻ (X = Me)", "ωB97M-V": 13.56, "PBE0-D3(BJ)": 13.45, "r²SCAN-D4": 13.57, "B2GP-PLYP-D3(BJ)": 13.59, "CCSD(T)": 13.67}, {"member": "e⁻ + ZrF2Cl → ZrFCl⁺ + F + 2 e⁻ (X = Cl)", "ωB97M-V": 14.05, "PBE0-D3(BJ)": 13.96, "r²SCAN-D4": 14.08, "B2GP-PLYP-D3(BJ)": 14.11, "CCSD(T)": 14.18}, {"member": "e⁻ + ZrF2(NH2) → ZrF(NH2)⁺ + F + 2 e⁻ (X = NH2, amido)", "ωB97M-V": 13.46, "PBE0-D3(BJ)": 13.36, "r²SCAN-D4": 13.47, "B2GP-PLYP-D3(BJ)": 13.51, "CCSD(T)": 13.58}, {"member": "e⁻ + ZrF2(NMe2) → ZrF(NMe2)⁺ + F + 2 e⁻ (X = NMe2, dimethylamido)", "ωB97M-V": 13.06, "PBE0-D3(BJ)": 12.94, "r²SCAN-D4": 13.04, "B2GP-PLYP-D3(BJ)": 13.06, "CCSD(T)": 13.13}, {"member": "e⁻ + ZrF2(OH) → ZrF(OH)⁺ + F + 2 e⁻ (X = OH, hydroxo)", "ωB97M-V": 13.55, "PBE0-D3(BJ)": 13.46, "r²SCAN-D4": 13.57, "B2GP-PLYP-D3(BJ)": 13.62, "CCSD(T)": 13.68}], "agreement": {"margin": 0.05, "all methods": {"on_each_member's_sign": {"agree": 7, "disagree": 0}, "on_each_pair's_order": {"agree": 20, "disagree": 0, "too_close_to_tell": 1}}, "PBE0-D3(BJ) against ωB97M-V": {"on_each_member's_sign": {"agree": 7, "disagree": 0}, "on_each_pair's_order": {"agree": 20, "disagree": 0, "too_close_to_tell": 1}, "mean_difference": -0.0929, "mean_absolute_difference_as_percent_of_the_mean_size": 0.7, "mean_absolute_difference_in_changes_between_members_as_percent_of_their_mean_size": 5.0}, "r²SCAN-D4 against ωB97M-V": {"on_each_member's_sign": {"agree": 7, "disagree": 0}, "on_each_pair's_order": {"agree": 20, "disagree": 0, "too_close_to_tell": 1}, "mean_difference": 0.05, "mean_absolute_difference_as_percent_of_the_mean_size": 0.4, "mean_absolute_difference_in_changes_between_members_as_percent_of_their_mean_size": 14.1}, "B2GP-PLYP-D3(BJ) against ωB97M-V": {"on_each_member's_sign": {"agree": 7, "disagree": 0}, "on_each_pair's_order": {"agree": 20, "disagree": 0, "too_close_to_tell": 1}, "mean_difference": 0.0571, "mean_absolute_difference_as_percent_of_the_mean_size": 0.4, "mean_absolute_difference_in_changes_between_members_as_percent_of_their_mean_size": 7.7}, "CCSD(T) against ωB97M-V": {"on_each_member's_sign": {"agree": 7, "disagree": 0}, "on_each_pair's_order": {"agree": 20, "disagree": 0, "too_close_to_tell": 1}, "mean_difference": 0.133, "mean_absolute_difference_as_percent_of_the_mean_size": 1.0, "mean_absolute_difference_in_changes_between_members_as_percent_of_their_mean_size": 8.8}}}, {"quantity": "the threshold at 0 K of dissociative attachment, with the electron on what remains, in eV", "methods_and_checks": ["A threshold is the least energy that an electron has to bring for the parts at rest, with no barrier or resonance calculated, and a negative one means that the step gives out energy. Single points in PySCF, in a triple-zeta basis with diffuse functions (quadruple zeta for CCSD(T)), on ωB97X-D3(BJ) structures, with a shared spin–orbit shift and, unless the value is vertical, zero-point energy. A member may never have been made. Each ion has the lowest form that any start reached. Other isomers weren't searched for, and may lie lower. Thresholds of attachment aren't checked against measurements."], "members": [{"member": "e⁻ + ZrCpF2 → ZrCpF⁻ + F (X = Cp)", "note": "The methods disagree on the spin of ZrCpF⁻: the doublet is lower in ωB97M-V, by up to 0.08 eV. The relaxed ZrCpF⁻ is taken as the quartet in every method.", "ωB97M-V": 6.27, "PBE0-D3(BJ)": 5.89, "r²SCAN-D4": 5.99, "B2GP-PLYP-D3(BJ)": 6.2, "CCSD(T)": 6.16}, {"member": "e⁻ + ZrHF2 → ZrHF⁻ + F (X = H)", "note": "In the reference determinant of CCSD(T), ZrHF⁻ is a mixture of spins (⟨S²⟩ is 0.93, against 0.75 for a pure doublet), which makes CCSD(T) and B2GP-PLYP-D3(BJ) less sure.", "ωB97M-V": 6.1, "PBE0-D3(BJ)": 6.02, "r²SCAN-D4": 6.14, "B2GP-PLYP-D3(BJ)": 6.23, "CCSD(T)": 6.03}, {"member": "e⁻ + ZrMeF2 → ZrMeF⁻ + F (X = Me)", "note": "In the reference determinant of B2GP-PLYP-D3(BJ), ZrMeF⁻ is a mixture of spins (⟨S²⟩ is 1.04, against 0.75 for a pure doublet), which makes B2GP-PLYP-D3(BJ) less sure.", "ωB97M-V": 6.09, "PBE0-D3(BJ)": 6.06, "r²SCAN-D4": 6.18, "B2GP-PLYP-D3(BJ)": 6.18, "CCSD(T)": 6.0}, {"member": "e⁻ + ZrF2Cl → ZrFCl⁻ + F (X = Cl)", "note": "The methods disagree on the spin of ZrFCl⁻: the quartet is lower in r²SCAN-D4, by up to 0.04 eV. The relaxed ZrFCl⁻ is taken as the doublet in every method.", "ωB97M-V": 5.56, "PBE0-D3(BJ)": 5.65, "r²SCAN-D4": 5.92, "B2GP-PLYP-D3(BJ)": 5.59, "CCSD(T)": 5.53}, {"member": "e⁻ + ZrF2(NH2) → ZrF(NH2)⁻ + F (X = NH2, amido)", "ωB97M-V": 6.22, "PBE0-D3(BJ)": 6.22, "r²SCAN-D4": 6.44, "B2GP-PLYP-D3(BJ)": 6.26, "CCSD(T)": 6.14}, {"member": "e⁻ + ZrF2(NMe2) → ZrF(NMe2)⁻ + F (X = NMe2, dimethylamido)", "ωB97M-V": 6.29, "PBE0-D3(BJ)": 6.28, "r²SCAN-D4": 6.43, "B2GP-PLYP-D3(BJ)": 6.35, "CCSD(T)": 6.22}, {"member": "e⁻ + ZrF2(OH) → ZrF(OH)⁻ + F (X = OH, hydroxo)", "ωB97M-V": 6.1, "PBE0-D3(BJ)": 6.12, "r²SCAN-D4": 6.27, "B2GP-PLYP-D3(BJ)": 6.13, "CCSD(T)": 6.04}], "agreement": {"margin": 0.05, "all methods": {"on_each_member's_sign": {"agree": 7, "disagree": 0}, "on_each_pair's_order": {"agree": 11, "disagree": 4, "too_close_to_tell": 6}}, "PBE0-D3(BJ) against ωB97M-V": {"on_each_member's_sign": {"agree": 7, "disagree": 0}, "on_each_pair's_order": {"agree": 13, "disagree": 3, "too_close_to_tell": 5}, "mean_difference": -0.0557, "mean_absolute_difference_as_percent_of_the_mean_size": 1.4, "mean_absolute_difference_in_changes_between_members_as_percent_of_their_mean_size": 61.4}, "r²SCAN-D4 against ωB97M-V": {"on_each_member's_sign": {"agree": 7, "disagree": 0}, "on_each_pair's_order": {"agree": 12, "disagree": 3, "too_close_to_tell": 6}, "mean_difference": 0.106, "mean_absolute_difference_as_percent_of_the_mean_size": 3.0, "mean_absolute_difference_in_changes_between_members_as_percent_of_their_mean_size": 88.4}, "B2GP-PLYP-D3(BJ) against ωB97M-V": {"on_each_member's_sign": {"agree": 7, "disagree": 0}, "on_each_pair's_order": {"agree": 13, "disagree": 0, "too_close_to_tell": 8}, "mean_difference": 0.0443, "mean_absolute_difference_as_percent_of_the_mean_size": 1.1, "mean_absolute_difference_in_changes_between_members_as_percent_of_their_mean_size": 28.1}, "CCSD(T) against ωB97M-V": {"on_each_member's_sign": {"agree": 7, "disagree": 0}, "on_each_pair's_order": {"agree": 16, "disagree": 0, "too_close_to_tell": 5}, "mean_difference": -0.0729, "mean_absolute_difference_as_percent_of_the_mean_size": 1.2, "mean_absolute_difference_in_changes_between_members_as_percent_of_their_mean_size": 11.6}}}]}